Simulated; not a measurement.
{"formula": "RhPd14Cu", "space_group": "Amm2", "property": "band gap", "method": {"name": "HSE06, without phonons or spin–orbit coupling", "program": "dft", "known_error": "In our tests HSE06 closed several narrow gaps, of up to 0.3 eV, and an optical one of 0.75 eV. A zero can also be false where the real crystal has a lower symmetry."}, "notes": ["The remaining notes are on the crystal's structure and ground state.", "r²SCAN can give a metal moments that are too large, or that the real one lacks, and can choose the wrong order."], "caution": "The crystal's structure or ground state is in some doubt; see the notes after the results.", "structure": {"cell": {"a": 9.021, "b": 5.489, "c": 9.536}, "sites": [["Rh", "2a", 0, 0, 0], ["Pd", "2b", 0.5, 0, 0.1684], ["Pd", "2b", 0.5, 0, 0.6684], ["Pd", "4c", 0.2474, 0, 0.336], ["Pd", "4c", 0.2481, 0, 0.8357], ["Pd", "4d", 0, 0.2505, 0.252], ["Pd", "4e", 0.5, 0.2495, 0.4188], ["Pd", "8f", 0.2437, 0.2492, 0.5836], ["Cu", "2a", 0, 0, 0.5003]], "relaxed_in": "r²SCAN", "starting_structure": "a calculated one from the Alexandria database"}, "values": {"band_gap_eV": 0.0}, "ground_state": {"method": "r²SCAN", "program": "dft", "energy_above_hull_meV_per_atom": 33, "band_gap_eV": 0.0, "magnetic_order": "ferromagnetic"}, "notes_on_the_results": {"notes": ["Neither spin has a gap at the Fermi level in HSE06.", "The remaining notes are on the crystal's structure and ground state.", "The ground state leaves out spin–orbit coupling, which is strong on Rh, and can change or remove the moments, and with them the order and any gap."]}, "run_times": {"this_property": ["HSE06 single point with band energies (16 atoms, 75 k-points, bands at 13 k-points, spin-polarised): 4.0 min on 16 vCPUs (Intel Xeon).", "HSE06 single point (16 atoms, 75 k-points, spin-polarised): 2.6 min on 16 vCPUs (Intel Xeon).", "Together these used 1.8 vCPU-hours."]}}